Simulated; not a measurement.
{"formula": "SrB2TeO6", "space_group": "R-3", "property": "band gap", "method": {"name": "HSE06, without phonons or spin–orbit coupling, but for the values that name the coupling", "program": "dft", "known_error": "In our tests on crystals other than halides to which it gave 4 to 6 eV, HSE06 missed 14 measured band gaps by 0.4 eV on average, nearly always too narrow, and 28 edges of absorption by as much, either way."}, "notes": ["The change that spin–orbit coupling makes to the gap is from HSE06 made self-consistent with it.", "Coordinates of k are in the reciprocal axes of the conventional cell."], "values": {"band_gap_eV": 4.03, "gap_type": "direct", "valence_top_at": "zone-boundary point k = (0.5, 0, 0.5)", "conduction_bottom_at": "zone-boundary point k = (0.5, 0, 0.5)", "least_direct_gap_eV": 4.03, "band_gap_with_spin_orbit_eV": 3.91, "least_direct_gap_with_spin_orbit_eV": 3.91}, "structure": {"cell": {"a": 5.049, "c": 17.365}, "sites": [["Sr", "3a", 0, 0, 0], ["B", "6c", 0, 0, 0.2394], ["Te", "3b", 0, 0, 0.5], ["O", "18f", 0.0322, 0.2876, 0.2418]], "relaxed_in": "r²SCAN", "starting_structure": "a calculated one from the Open Quantum Materials Database"}, "ground_state": {"method": "r²SCAN", "program": "dft", "energy_above_hull_meV_per_atom": 135, "band_gap_eV": 3.29, "band_gap_with_spin_orbit_eV": 3.18, "magnetic_order": "none"}, "run_times": {"this_property": ["HSE06 single point with band energies (10 atoms, 50 k-points, bands at 2 k-points): 14 s on 16 vCPUs (AMD EPYC).", "HSE06 single point (10 atoms, 32 k-points): 6 s on 16 vCPUs (AMD EPYC).", "HSE06+SOC single point (10 atoms, 32 k-points): 21 s on 16 vCPUs (AMD EPYC).", "Together these used 11 vCPU-minutes."]}}